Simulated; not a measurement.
{"formula": "Rb2HgBe2Br6", "space_group": "P-1", "property": "refractive index and optical absorption", "method": {"name": "r²SCAN+rVV10 by independent particles, moved to HSE06's gap, without excitons, local fields, phonons or spin–orbit coupling", "program": "dft", "known_error": "In our tests on 54 crystals with direct gaps over 1.2 eV, it missed the refractive index measured below the gap by 3% on average, while Abbe numbers were about a quarter too high, and absorption near the edge was often only half the measured."}, "notes": ["The onsets rest on HSE06's gap, which is too narrow in such halides, and leave out excitons, which lower a real edge and so take back part of that error. In our tests on five, that gap lay from 1.5 eV under the measured edge of absorption to 0.3 above it.", "Coordinates of k are in the reciprocal axes of the conventional cell.", "The remaining notes are on the crystal's structure and ground state.", "The gap of a halide in r²SCAN+rVV10 is typically 25 to 35% too narrow, by our tests.", "With spin–orbit coupling a gap in r²SCAN+rVV10 is usually too narrow, so it needn't be nearer the real one than the gap without."], "caution": "Some of these results are doubtful; see the notes after them.", "structure": {"cell": {"a": 6.947, "b": 6.735, "c": 9.242, "alpha": 77.31, "beta": 66.36, "gamma": 63.39}, "sites": [["Rb", "2i", 0.4152, 0.232, 0.7554], ["Hg", "1a", 0, 0, 0], ["Be", "2i", 0.1958, 0.3874, 0.3629], ["Br", "2i", 0.0104, 0.748, 0.4101], ["Br", "2i", 0.1641, 0.3137, 0.1622], ["Br", "2i", 0.4589, 0.733, 0.6469]], "relaxed_in": "r²SCAN+rVV10", "starting_structure": "a calculated one from the Alexandria database"}, "values": {"refractive_index_at_long_wavelengths": 1.78, "electronic_permittivity": 3.17, "refractive_index_at_589_nm": 1.82, "refractive_index_at_589_nm_by_polarisation": {"at 48° from b": 1.8, "at 16° from a": 1.82, "at 29° from c": 1.84}, "birefringence_at_long_wavelengths": 0.034, "birefringence_at_589_nm": 0.037, "abbe_number": 29, "onset_of_direct_absorption_at_1_per_μm_eV": 5.13, "onset_above_band_gap_eV": 0.14, "onset_of_direct_absorption_at_10_per_μm_eV": 5.15, "direct_absorption_at_589_nm_per_μm": 0, "efficiency_of_an_ideal_solar_cell_0.5_μm_thick_by_direct_absorption_percent": 0.0}, "ground_state": {"method": "r²SCAN+rVV10", "program": "dft", "energy_above_hull_meV_per_atom": 62, "magnetic_order": "none"}, "notes_on_the_results": {"notes": ["Every transition is moved up by 0.42 eV, which makes the least direct gap 5.13 eV, as in HSE06. The band gap in HSE06 is 4.99 eV, and without phonons nothing is absorbed between the two.", "The transition across r²SCAN+rVV10's least direct gap, at a point near k = (0.31, −0.06, 0.3), is allowed: its Kane energy 2|p|²/m is 1.32 eV, as a mean over polarisations.", "Up to 12 eV, the mean ε₂, smoothed by 0.1 eV, has peaks of 2.3 at 5.3 eV, 3.5 at 6.2 eV and 5.0 at 9.8 eV.", "Spin–orbit coupling, which is left out, narrows the least direct gap by 0.16 eV, and may move the onsets by as much.", "The remaining notes are on the crystal's structure and ground state.", "The crystal's relaxation moved far from the starting structure."]}, "run_times": {"this_property": ["HSE06 single point with band energies (11 atoms, 18 k-points, bands at 9 k-points): 26 s on 16 vCPUs (Intel Xeon).", "r²SCAN+rVV10 single point with independent-particle optics (11 atoms, 60 k-points, 104 bands, k·p interpolation between the k-points): 57 s on 16 vCPUs (Intel Xeon).", "r²SCAN+rVV10 single point with independent-particle optics (11 atoms, 60 k-points, 1 k-point for the optics, 34 empty bands): 25 s on 16 vCPUs (Intel Xeon).", "Together these used 29 vCPU-minutes."]}}